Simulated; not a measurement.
{"formula": "RbLiAgBr3", "space_group": "P2_1/m", "property": "refractive index and optical absorption", "method": {"name": "r²SCAN+rVV10 by independent particles, moved to HSE06's gap, without excitons, local fields, phonons or spin–orbit coupling", "program": "dft", "known_error": "In our tests on 54 crystals with direct gaps over 1.2 eV, it missed the refractive index measured below the gap by 3% on average, while Abbe numbers were about a quarter too high, and absorption near the edge was often only half the measured."}, "notes": ["The onsets share the error of HSE06's gap. In our tests on 80 compounds of Cu or Ag, HSE06 missed the measured gap by 0.35 eV on average, and was usually too narrow.", "The remaining notes are on the crystal's structure and ground state.", "r²SCAN+rVV10 puts Cu's and Ag's filled d levels too high, so such a compound's gap is typically 1 to 2 eV too narrow, and can close."], "values": {"refractive_index_at_long_wavelengths": 1.8, "electronic_permittivity": 3.24, "refractive_index_at_589_nm": 1.84, "refractive_index_at_589_nm_by_polarisation": {"at 42° from a": 1.82, "at 22° from c": 1.84, "along b": 1.85}, "birefringence_at_long_wavelengths": 0.029, "birefringence_at_589_nm": 0.032, "abbe_number": 30, "onset_of_direct_absorption_at_1_per_μm_eV": 4.14, "onset_above_band_gap_eV": 0.25, "onset_of_direct_absorption_at_10_per_μm_eV": 5.27, "direct_absorption_at_589_nm_per_μm": 0, "efficiency_of_an_ideal_solar_cell_0.5_μm_thick_by_direct_absorption_percent": 0.0}, "structure": {"cell": {"a": 8.675, "b": 4.222, "c": 9.955, "beta": 109.85}, "sites": [["Rb", "2e", 0.2052, 0.25, 0.2426], ["Li", "2e", 0.1363, 0.25, 0.6279], ["Ag", "2e", 0.6321, 0.25, 0.0911], ["Br", "2e", 0.1278, 0.25, 0.88], ["Br", "2e", 0.5093, 0.25, 0.7967], ["Br", "2e", 0.8124, 0.25, 0.4897]], "relaxed_in": "r²SCAN+rVV10", "starting_structure": "a calculated one from the Alexandria database"}, "ground_state": {"method": "r²SCAN+rVV10", "program": "dft", "energy_above_hull_meV_per_atom": 30, "magnetic_order": "none"}, "notes_on_the_results": {"notes": ["Every transition is moved up by 0.83 eV, which makes the least direct gap 3.90 eV, as in HSE06. That is also its band gap, to within 0.02 eV.", "The transition across r²SCAN+rVV10's least direct gap, at Γ, is weak: its Kane energy 2|p|²/m is 0.09 eV, as a mean over polarisations. The first transition at that point whose mean Kane energy is 1 eV or more lies 0.64 eV higher.", "Some polarisation reaches 1 per μm at 4.06 eV, and at 4.61 eV all of them do, a spread of 0.55 eV. The first polarisation lies at 43° from c and the last at 10° from a, 77° apart.", "Up to 11 eV, the mean ε₂, smoothed by 0.1 eV, has peaks of 0.85 at 5.5 eV and 4.7 at 8.4 eV."]}, "run_times": {"this_property": ["HSE06 single point with band energies (12 atoms, 18 k-points, bands at 7 k-points): 17 s on 16 vCPUs (Intel Xeon).", "r²SCAN+rVV10 single point with independent-particle optics (12 atoms, 48 k-points, 113 bands, k·p interpolation between the k-points): 82 s on 4 vCPUs (Intel Xeon).", "r²SCAN+rVV10 single point with independent-particle optics (12 atoms, 48 k-points, 1 k-point for the optics, 27 empty bands): 35 s on 4 vCPUs (Intel Xeon).", "Together these used 12 vCPU-minutes."]}}